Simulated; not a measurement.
{"formula": "SnO2", "space_group": "P4_2/mnm", "property": "point defect", "of": {"defect": "interstitial Al"}, "method": {"name": "DD-RSH-CAM supercell at one k-point, with the atoms relaxed from where r²SCAN left them after a search in PBEsol, and corrected for its size, with r²SCAN's changes of energy in a larger supercell of 144 atoms", "program": "VASP 6.6.1, with our DFT code for the band gap and the permittivities, and pydefect 0.10.1 for the correction", "known_error": "This sort of defect wasn't checked systematically, but donors' levels deeper than 0.1 eV were 0.4 eV from measured ones on average, and anion vacancies' 0.2 eV; those tests had no larger supercell and no relaxation in the hybrid. This method failed a later check on impurities of many sorts, though it would have passed without the cases in Ge. It missed 6 of 24 measured levels, and we allowed at most a fifth. With each missed one put at a band edge, it was off by 19% of the gap on average, and a guess of mid-gap by 28%. That leaves out 82 more, which it hadn't settled or hadn't been run for. Of the 17 in hosts other than Ge it missed 3, and was off by 14%, against that guess's 25%."}, "notes": ["Charges from +3 to +1 were calculated, in a supercell of 72 atoms whose images lie 9.5 Å apart. There, at one mean-value k-point, away from Γ, VASP relaxed eight defect structures with PBEsol, and then, with r²SCAN, the best at each charge that the defect held. A relaxation stops, often at its first step in the second functional, once it is predicted to gain under 4 meV more in the first or 8 meV in the second, and that gain is counted. One that runs out of steps may have up to 50 meV left. The size correction (after Kumagai and Oba) uses a static permittivity of 9.6 to 11.9 by axis.", "Only its likeliest places were calculated, so a lower one may have been missed. Only the nearest neighbours are listed, so longer bonds may be left out.", "The remaining notes are on the crystal's structure and ground state.", "The gap of an oxide of Zn, Cd, In or tetravalent Sn in r²SCAN is often half the real one."], "caution": "Some of these results are doubtful; see the notes after them.", "values": {"host_band_gap_eV": 4.15, "stable_charges": [3, 2, 1, 0], "further_charges_may_be_stable": true, "transition_levels": [{"charges": "+3/+2", "above_valence_band_eV": 3.93, "below_conduction_band_eV": 0.22, "kind": "shallow donor"}, {"charges": "+2/+1", "above_valence_band_eV": 4.05, "below_conduction_band_eV": 0.1, "kind": "shallow donor"}, {"charges": "+1/0", "above_valence_band_eV": 4.12, "below_conduction_band_eV": 0.03, "kind": "shallow donor"}]}, "structure": {"cell": {"a": 4.76, "c": 3.201}, "sites": [["Sn", "2a", 0, 0, 0], ["O", "4f", 0.3059, 0.3059, 0]], "relaxed_in": "r²SCAN", "starting_structure": "a measured one from the Crystallography Open Database"}, "ground_state": {"method": "r²SCAN", "program": "our DFT code", "energy_above_hull_meV_per_atom": 0, "magnetic_order": "none"}, "notes_on_the_results": {"notes": ["VASP then relaxed the perfect cell and two of the defect's structures in DD-RSH-CAM, on the same lattice. The perfect cell's atoms moved by up to 0.01 Å, which gained 0.01 eV, and the defect's structures were given the same moves beforehand. The valence-band top is the perfect cell's highest level, moved by r²SCAN's step from its k-point to the true top. The gap of 4.15 eV is DD-RSH-CAM's by our DFT code on r²SCAN's structure, plus the 0.01 eV by which relaxing widened it at the cell's k-point. These values leave out spin–orbit coupling, which hardly changes the ground state's gap. DD-RSH-CAM's share of exact exchange falls from 100% at short range to 24% at long range, which is the inverse of the crystal's electronic permittivity, and is half way between at 0.3 Å.", "With r²SCAN, VASP also relaxed the states that are stable or nearly so in a larger supercell, of 144 atoms whose images lie 13.5 Å apart, and corrected them likewise. That changed their energies by 0.00 eV at +3. DD-RSH-CAM wasn't run in that cell, and its energies at those charges are given the same changes.", "As the Fermi level rises through the gap, the defect's charge goes from +3 to +2, then +1, then 0. (+3/+2) is shallow: no deeper state of its electron was found, and a hydrogen-like model with a calculated band mass of 0.22 free-electron masses binds it by roughly 0.22 eV. (+2/+1) is shallow: no deeper state of its electron was found, and a hydrogen-like model with a calculated band mass of 0.22 free-electron masses binds it by roughly 0.099 eV. (+1/0) is shallow: no supercell had that charge, and a hydrogen-like model with a calculated band mass of 0.22 free-electron masses binds it by roughly 0.025 eV. No negative state was found to be stable in the gap.", "Counting from the valence-band top, the study from r²SCAN's energies, in HSE06's gap of 2.8 eV, has (+3/+2) shallow, about 0.22 eV from the conduction-band bottom by a hydrogen-like model; (+2/+1) shallow, about 0.099 eV from the conduction-band bottom by a hydrogen-like model; (+1/0) shallow, about 0.025 eV from the conduction-band bottom by a hydrogen-like model.", "At a charge of +3, it has 6 O at 1.78 to 2.00 Å.", "In DD-RSH-CAM some of the charge is in a band at a charge of +2, so that state is left out.", "The defect's own relaxation in DD-RSH-CAM gained 0.05 eV at +3.", "No run was made at a charge of 0, so a deeper state there isn't ruled out. No run was made at a negative charge, since the search stops where PBEsol shows no level of the defect's own for more electrons, so such a state isn't ruled out.", "These further numbers aren't settled. A state at a charge of +2 isn't counted, since some of the charge is in a band. If it is counted, then by DD-RSH-CAM's own states, at +3 and +2, (+3/+2) lies 0.26 eV below the conduction-band bottom. The energy of so spread an electron depends on the cell. At its one k-point, the perfect crystal's lowest empty level lies 1.06 eV above the conduction-band bottom, and the electron gains up to 0.45 eV by exchange with itself.", "A shallow level's depth isn't the hybrid's own, since the model takes its mass and permittivity from the study in r²SCAN. In our tests on nine oxides of Zn, Cd or main-group metals, DD-RSH-CAM's gap was always wider than the measured one, by 0.7 eV on average. So this gap may be too wide, and levels may lie nearer one edge or both than is given.", "The functionals r²SCAN, HSE06 and DD-RSH-CAM agree that this defect can turn positive (a donor level), and that it is stable at a charge of +3, +2, +1 and 0. A level counts here however deep it is, and needn't dope the crystal. Further charges may be stable in each. Of the levels that can be compared, (+3/+2) differs most: r²SCAN, HSE06 and DD-RSH-CAM make it shallow by the same hydrogen-like model, and differ by 3% of the gap. These results aren't independent: each hybrid starts from r²SCAN's structures and spins and tries no other charge, and r²SCAN takes HSE06's band edges.", "Across a series of dopants between the atoms in this crystal, r²SCAN and HSE06 agree on the trend of the levels that both give as values. Among 9 dopants, 13 pairs of those levels have the same charges and lie at least 5% of the gap apart in some functional, and both put 13 of these pairs in the same order. That leaves out any level that one of them doesn't settle, on which they may agree less. On whether a dopant can turn positive, negative, both or neither anywhere in the gap, they agree for 8 of the 8 whose stable charges both give. DD-RSH-CAM has too few of those levels to be compared."]}, "run_times": {"this_property": ["Our DFT code, r²SCAN DFPT permittivity and Born charges with their ground state (6 atoms, 192 k-points, further k-points of its own for the field's response): 23 s on 4 vCPUs (Intel Xeon 6975P-C).", "Our DFT code, RPA@r²SCAN dielectric matrix at one q-point with its ground state (6 atoms, 8 k-points, 651 empty bands, 150 eV screening cutoff): 4 s on 4 vCPUs (AMD EPYC).", "Our DFT code, DD-RSH-CAM single point (6 atoms, 175 k-points): 8 s on 16 vCPUs (AMD EPYC).", "Our DFT code, r²SCAN single point (6 atoms, 175 k-points): 2 s on 4 vCPUs (AMD EPYC).", "Our DFT code, HSE06 single point (6 atoms, 175 k-points): 9 s on 16 vCPUs (AMD EPYC).", "Our DFT code, r²SCAN single point with band energies (6 atoms, 250 k-points, bands at 4 k-points): 5 s on 4 vCPUs (AMD EPYC).", "Our DFT code, r²SCAN DFPT Γ-point phonons, permittivity and Born charges with their ground state (6 atoms, 192 k-points, further k-points of its own for the field's response): 4 s on one H100 GPU.", "pydefect, finite-size charge corrections, 12 runs: 2 to 3 s each on 4 vCPUs, summing to 25 s.", "Its runs, timed or not, include those on the perfect crystal, and the semilocal search for the defect's structures."]}}